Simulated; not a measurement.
{"material": "K2Hg7", "space_group": "P-3m1 (164)", "method": "Plane-wave PAW DFT in our DFT code, on a perfect, fully ordered crystal, which may really be disordered, or stable only at another pressure or temperature. The main method, r²SCAN, relaxed it at 0 K within its space group, and searched its primitive cell for a lower electronic or magnetic state. Its Fermi surface is in r²SCAN, PBEsol, LAK (the meta-GGA of Lebeda, Aschebrock and Kümmel), HSE06 and r²SCAN with spin–orbit coupling, all from that structure and any moments, with no further search. Spin–orbit coupling is left out unless it's named. The interpolated bands were cut into sheets at a row of energies, for a thermal mean at 295 K, and Chambers's formula was summed over the electrons' semiclassical orbits on them, without magnetic breakdown. Except in any section on phonons, the scattering isn't calculated. Every state is assumed to have either the same mean free path λ or the same relaxation time, whose size then cancels from the weak-field Hall coefficient. In r²SCAN with spin–orbit coupling the sheets are the program's coarser ones, since the run with the usual ones failed. The Hall tensors for assumed scattering in r²SCAN with spin–orbit coupling, at 295 K, and any bands' parts of them, come instead from further runs, in which our own code summed the weak-field limit of Chambers's formula over the sheets' triangles, with no orbits. Those sheets were cut at the usual accuracy, though in r²SCAN with spin–orbit coupling without the program's optional refinement.", "definitions": "The Hall tensor R is that of E = (R B) × J, and is negative for electrons. Its mean is a third of its trace. The Hall density is 1/|eR|, from that mean, and counts the carriers only for a single round pocket. ρλ is the resistivity times an equal path, and its mean is that of the mean conductivity. The Hall mobility is the size of the mean R over the mean resistivity, so in an anisotropic metal it mixes directions. It's left out where the anisotropy is extreme, or puts it above the mobility for every choice of axes. The ballistic conductance is per area of the named plane. x lies along a, y in the plane of a and b, and z at right angles to both.", "tests": "Our tests, as shares of a Hall tensor's largest component (or of 0.5e-10 m³/C, if that is more), for assumed scattering: in the main method, finer meshes and sheets moved about 4,000 metals' tensors at 0 K by a median 0.3%, about one in 100 by over 10%, and the worst by 56%. Our own sum over the triangles stands in for the orbits where the usual sheets failed, where ρλ differs over tenfold between directions, or where the tensors at 0 and 295 K lie very far apart. In PBEsol, VASP with BoltzTraP2 repeated 131 cells of up to 8 atoms within a median 2.5% for equal paths and 5% for equal times, though a tenth were over about 20% off, and the worst 73%. The finer settings moved the mean transverse magnetoresistance at 100 T nm by a median 0.3% of itself and up to 20%, where it's over 0.001%. HSE06's k-mesh is twice as coarse as the others', and neither it nor the phonons' meshes were tested.", "lab_check": "Our Hall coefficients missed their lab check, which was fixed beforehand for equal paths. In 15 nonmagnetic compounds at room temperature, two of them silicides and none an aluminide, the main method's differed from the measured ones by a median 59%, with one sign wrong, and 5 of 14 elements' signs were wrong too. For equal times the compounds' differed by 57%, with no sign wrong. With the phonons' own scattering they differed by 39%, with no sign wrong, in the 14 that gave a value. Most of the measurements are of films or were read off figures, and three doubtful ones were left out. Other studies of three of our worst misses, which we looked for only afterwards, differ from those used by up to tenfold and lie nearer to ours, so these figures may overstate our errors up to twofold.", "series": ["The Hg–K system: Hall coefficients"], "doubts": ["Some of these results are doubtful; see the notes after them."], "with_the_phonons'_scattering": "Its phonons weren't calculated, so its stability is unchecked too.", "Hall_coefficient_at_295_K_for_assumed_scattering_1e-10_m3_C": {"r²SCAN": {"equal_mean_free_paths": {"field along a": -2.42, "field along c": 2.98, "mean": -0.624}, "equal_relaxation_times": {"field along a": -1.84, "field along c": 3.74, "mean": 0.015}}, "PBEsol": {"equal_mean_free_paths": {"field along a": -1.83, "field along c": 3.16, "mean": -0.164}, "equal_relaxation_times": {"field along a": -1.25, "field along c": 4.11, "mean": 0.54}}, "LAK": {"equal_mean_free_paths": {"field along a": -3.69, "field along c": 4.03, "mean": -1.11}, "equal_relaxation_times": {"field along a": -3.05, "field along c": 4.7, "mean": -0.467}}, "HSE06": {"equal_mean_free_paths": {"field along a": -1.45, "field along c": 2.72, "mean": -0.062}, "equal_relaxation_times": {"field along a": -0.796, "field along c": 3.54, "mean": 0.649}}, "r²SCAN with spin–orbit coupling": {"equal_mean_free_paths": {"field along a": -2.14, "field along c": 2.95, "mean": -0.443}, "equal_relaxation_times": {"field along a": -1.05, "field along c": 4.01, "mean": 0.637}}}, "its_mean_for_equal_paths": {"sign": "All 5 methods with a value have it negative, though they share that assumption.", "range_across_methods_1e-10_m3_C": 1.05, "as_percent_of_their_mean_size": 220.0, "equal_times_give_the_opposite_sign_in": ["PBEsol", "HSE06", "r²SCAN with spin–orbit coupling"]}, "from_that_mean": {"r²SCAN": {"sign": "as of electrons", "Hall_density_1e22_per_cm3": 10.0, "Hall_density_per_atom": 2.95, "Hall_mobility_for_each_nm_of_path_cm2_V_s": 0.256}, "LAK": {"sign": "as of electrons", "Hall_density_1e22_per_cm3": 5.6, "Hall_density_per_atom": 1.65, "Hall_mobility_for_each_nm_of_path_cm2_V_s": 0.412}}, "by_band_in_r²SCAN_for_equal_paths": {"about": "The bands near the Fermi level, upwards in energy, but for those with next to no part. Two that a screw axis sticks together on a face of the zone count as one.", "bands": [{"percent_of_the_conductivity": 3.4, "part_of_the_mean_Hall_coefficient_1e-10_m3_C": 1.58}, {"percent_of_the_conductivity": 50.8, "part_of_the_mean_Hall_coefficient_1e-10_m3_C": 3.94}, {"percent_of_the_conductivity": 33.9, "part_of_the_mean_Hall_coefficient_1e-10_m3_C": -4.05}, {"percent_of_the_conductivity": 11.9, "part_of_the_mean_Hall_coefficient_1e-10_m3_C": -2.09}]}, "magnetoresistance": {"about": "The rise of the resistivity in a field, in % and to no finer than 0.001, for equal paths. It depends only on the field times the path. A mean is over fields and currents along x, y and z. These values have no lab check.", "transverse_mean": {"r²SCAN": {"100 T nm": 3.0, "1000 T nm": 67.0}, "PBEsol": {"100 T nm": 3.1, "1000 T nm": 68.0}, "LAK": {"100 T nm": 2.8, "1000 T nm": 66.0}, "HSE06": {"100 T nm": 3.1, "1000 T nm": 69.0}, "r²SCAN with spin–orbit coupling": {"100 T nm": 2.7, "1000 T nm": 66.0}}, "longitudinal_mean": {"r²SCAN": {"100 T nm": 1.3, "1000 T nm": 21.0}, "PBEsol": {"100 T nm": 1.3, "1000 T nm": 21.0}, "LAK": {"100 T nm": 1.2, "1000 T nm": 21.0}, "HSE06": {"100 T nm": 1.3, "1000 T nm": 21.0}, "r²SCAN with spin–orbit coupling": {"100 T nm": 1.1, "1000 T nm": 19.0}}, "in_r²SCAN_at_100_T_nm": {"field along x": {"current along x": 1.5, "current along y": 2.9, "current along z": 1.2}, "field along y": {"current along x": 3.0, "current along y": 1.4, "current along z": 1.2}, "field along z": {"current along x": 4.7, "current along y": 4.7, "current along z": 0.94}}}, "Fermi_surface": {"r²SCAN": {"rho_lambda_1e-16_ohm_m2": {"along a": 24.3, "along c": 24.6, "mean": 24.4}, "mean_speed_1e5_m_s": 7.77, "ballistic_conductance_1e15_S_m2": {"(0001)": 0.285, "(10-10)": 0.3, "(11-20)": 0.307, "(10-11)": 0.313}}, "PBEsol": {"rho_lambda_1e-16_ohm_m2": {"along a": 23.3, "along c": 24.2, "mean": 23.6}, "mean_speed_1e5_m_s": 7.74, "ballistic_conductance_1e15_S_m2": {"(0001)": 0.292, "(10-10)": 0.312, "(11-20)": 0.32, "(10-11)": 0.324}}, "LAK": {"rho_lambda_1e-16_ohm_m2": {"along a": 27.6, "along c": 25.9, "mean": 27.1}, "mean_speed_1e5_m_s": 7.31, "ballistic_conductance_1e15_S_m2": {"(0001)": 0.265, "(10-10)": 0.267, "(11-20)": 0.273, "(10-11)": 0.283}}, "HSE06": {"rho_lambda_1e-16_ohm_m2": {"along a": 22.4, "along c": 23.9, "mean": 22.9}, "mean_speed_1e5_m_s": 8.86, "ballistic_conductance_1e15_S_m2": {"(0001)": 0.298, "(10-10)": 0.323, "(11-20)": 0.332, "(10-11)": 0.334}}, "r²SCAN with spin–orbit coupling": {"rho_lambda_1e-16_ohm_m2": {"along a": 23.9, "along c": 24.5, "mean": 24.1}, "mean_speed_1e5_m_s": 7.36, "ballistic_conductance_1e15_S_m2": {"(0001)": 0.286, "(10-10)": 0.304, "(11-20)": 0.312, "(10-11)": 0.319}}}, "at_0_K": {"Hall_coefficient_1e-10_m3_C": {"r²SCAN": {"equal_mean_free_paths": {"field along a": -2.38, "field along c": 2.98, "mean": -0.59}, "equal_relaxation_times": {"field along a": -1.86, "field along c": 3.69, "mean": -0.008}}}, "largest_change_of_a_component_with_finer_meshes_and_sheets_in_r²SCAN": {"equal_mean_free_paths": {"1e-10_m3_C": 0.011, "percent_of_the_largest_component": 0.4}, "equal_relaxation_times": {"1e-10_m3_C": 0.012, "percent_of_the_largest_component": 0.3}}}, "copper_calculated_likewise": {"Hall_coefficient_at_295_K_1e-10_m3_C": {"with_the_phonons'_scattering": {"r²SCAN": -0.399, "PBEsol": -0.389, "RPBE": -0.477}, "equal_mean_free_paths": {"r²SCAN": -0.357, "PBEsol": -0.358, "LAK": -0.35, "HSE06": -0.375}, "equal_relaxation_times": {"r²SCAN": -0.452, "PBEsol": -0.453, "LAK": -0.444, "HSE06": -0.472}}, "transverse_magnetoresistance_at_100_T_nm_percent": {"r²SCAN": 0.027, "PBEsol": 0.027, "LAK": 0.027, "HSE06": 0.028}}, "structure_in_r²SCAN": {"conventional_cell": {"lengths_A": [6.9416, 6.9416, 6.3509], "angles_deg": [90.0, 90.0, 120.0]}, "primitive_vectors_A": [[6.9416, 0.0, 0.0], [-3.4708, 6.0116, 0.0], [0.0, 0.0, 6.3509]], "fractional_sites": [["K", 0.3333, 0.6667, 0.1607], ["K", 0.6667, 0.3333, 0.8393], ["Hg", 0.0, 0.0, 0.0], ["Hg", 0.1818, 0.8182, 0.6684], ["Hg", 0.1818, 0.3637, 0.6684], ["Hg", 0.6363, 0.8182, 0.6684], ["Hg", 0.8182, 0.1818, 0.3316], ["Hg", 0.3637, 0.1818, 0.3316], ["Hg", 0.8182, 0.6363, 0.3316]]}, "notes_on_the_results": {"doubts": ["In r²SCAN its bands' parts of the mean Hall coefficient for equal paths nearly cancel, so unequal scattering could change even its sign."]}, "run_times": ["r²SCAN relaxation of the crystal, with a search for lower electronic states, in our DFT code (9 atoms): 169 s on 32 vCPUs (Intel Xeon).", "r²SCAN Fermi sheets at 295 K, with their orbits in a magnetic field, in our DFT code (9 atoms): 246 s on 16 vCPUs (AMD EPYC).", "r²SCAN Fermi sheets at 0 K, with their orbits in a magnetic field, in our DFT code, 2 runs (9 atoms): 83 to 100 s each on 16 vCPUs (Intel Xeon).", "PBEsol Fermi sheets at 295 K, with their orbits in a magnetic field, in our DFT code (9 atoms): 359 s on 16 vCPUs (Intel Xeon).", "LAK Fermi sheets at 295 K, with their orbits in a magnetic field, in our DFT code (9 atoms): 138 s on 16 vCPUs (Intel Xeon).", "HSE06 Fermi sheets at 295 K, with their orbits in a magnetic field, in our DFT code (9 atoms): 248 s on 16 vCPUs (Intel Xeon).", "r²SCAN with spin–orbit coupling Fermi sheets at 295 K, with their orbits in a magnetic field, in our DFT code, in which at least one calculation stopped for want of memory: 83 s on 16 vCPUs (AMD EPYC).", "r²SCAN with spin–orbit coupling Fermi sheets at 295 K, with their orbits in a magnetic field, in our DFT code (9 atoms): 82 s on 16 vCPUs (AMD EPYC 9755).", "r²SCAN with spin–orbit coupling Fermi sheets at 295 K, for the sum over their triangles, in our DFT code (9 atoms): 104 s on 16 vCPUs (Intel Xeon)."]}